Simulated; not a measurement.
{"formula": "Sr2FeHfO6", "space_group": "P4/mmm", "property": "Bader charges", "method": {"name": "r²SCAN+U (U = 2.5 eV on Fe), with Bader's analysis of the density", "program": "our DFT code", "known_error": "In our tests on over 100 crystals, our DFT code's and VASP's mean charges of an element differed by 0.01 e in the median, and by about 0.3 e at most, in perchlorates, where our DFT code's match a calculation with all the electrons."}, "notes": ["Sites are numbered by element in the order of the structure's list, and are given only where an element's atoms differ by 0.05 e or more.", "A Bader charge is not an oxidation state: in a salt it's usually smaller, and in an alloy it also counts how the atoms share the space.", "Our own script averages the atoms' charges, and gives any maximum of the density on a bond between two like atoms of a non-metal or metalloid to those atoms.", "Electrons between the atoms, as in an electride, count as an atom's unless the density has a maximum there.", "The values leave out spin–orbit coupling.", "The remaining notes are on the crystal's structure and ground state.", "r²SCAN+U can choose the wrong magnetic order, or give one to a crystal that really has none."], "caution": "The crystal's structure or ground state is in some doubt; see the notes after the results.", "values": {"mean_charges_e": {"Sr": 1.64, "Fe": 1.96, "Hf": 2.68, "O": -1.32}, "charges_of_unlike_sites_e": {"O1": -1.42, "O2": -1.25, "O3": -1.28}, "mean_basin_volumes_Å3": {"Sr": 16.2, "Fe": 7.0, "Hf": 9.3, "O": 13.2}}, "structure": {"cell": {"a": 4.037, "c": 7.838}, "sites": [["Sr", "2g", 0, 0, 0.2326], ["Fe", "1c", 0.5, 0.5, 0], ["Hf", "1d", 0.5, 0.5, 0.5], ["O", "2e", 0, 0.5, 0.5], ["O", "2f", 0, 0.5, 0], ["O", "2h", 0.5, 0.5, 0.236]], "relaxed_in": "r²SCAN+U (U = 2.5 eV on Fe)", "starting_structure": "a calculated one from the Alexandria database"}, "ground_state": {"method": "r²SCAN+U", "program": "our DFT code", "energy_above_hull_meV_per_atom": 45, "magnetic_order": "ferromagnetic"}, "notes_on_the_results": {"notes": ["The remaining notes are on the crystal's structure and ground state.", "The Fe ions lie on a symmetry axis and, by a rough count from the net moment, may have their d level partly filled, and no run started from a Jahn–Teller distortion that alternates from ion to ion. So r²SCAN+U could have missed a gap that needs such a distortion, or an order of the orbitals or charges.", "The crystal comes out as a metal with its U, which suits insulators: a U favours moments, and an order of charges or orbitals that would open a gap can be missed."]}, "run_times": {"this_property": ["Our DFT code, r²SCAN+U single point with Bader charges (10 atoms, 1,024 k-points, spin-polarised): 47 s on 16 vCPUs (Intel Xeon)."]}}